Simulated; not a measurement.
{"title": "Diffusion of Ir through RhAl, by Al vacancies", "series": ["Guests in RhAl, on the Al site", "Ir in intermetallic compounds, on a host atom's site"], "method": "Plane-wave PAW DFT in our DFT code, in a neutral periodic cell of the ideal crystal, of fixed size, at 0 K, with no zero-point energy or spin–orbit coupling. The learned potential PET-OMat-S 1.0 proposed starting structures, and gives none of the values. r²SCAN relaxed them with quicker settings: a 2×2×2 k-mesh, a smearing of 0.2 eV, coarser grids, larger cores for a host's late metals, and plane waves that fade out around 390 eV. r²SCAN's energies are single points at those structures, on a 8×8×8 mesh (interpolated from a coarser one) with that cutoff at 570 eV and a search for lower electronic and magnetic states, and are extrapolated from a smearing of 0.1 eV to none. PBEsol, RPBE and optB86b-vdW gave single points on the coarse mesh, with spin only where r²SCAN has moments and with those structures stretched to each one's own lattice, and take r²SCAN's correction for the mesh.", "search": "The potential found 13 forms and tried 63 paths between them. r²SCAN then made 13 relaxations, screened the saddles that could matter by single points, and made 5 climbing-image elastic bands, from bent starts. No saddle's vibrations were calculated. The search allows one vacancy, within 5.4 Å of the guest, and at most one host atom on a wrong site, so it leaves out clusters of vacancies. This is diffusion through the perfect lattice, while in a real film grain boundaries are often much faster.", "definitions": "The migration barrier is the highest saddle of the lowest path found on which the guest can travel without end, over the defect's lowest form. The pair has to travel as a whole, so the vacancy must also get round the guest, or leave it and come back. A binding energy is positive where the two attract. The activation energies are the highest saddle over the lone guest on its site, with and without the cost of making the vacancy, and hold at low temperature while few guests are paired. But where a vacancy costs less than the binding energy, most guests on these sites are paired in equilibrium, so the one with equilibrium vacancies counts from the pair, and equals the migration barrier. Clusters aren't allowed for. A guest that prefers another sort of site has to pay that difference too. A removed host atom goes to a reservoir at either of two limits. Each is where the host meets that pure element (face-centred cubic Rh; face-centred cubic Al) or, if that comes first, where the other element's vacancies cost nothing. Each method has its own limits, which are named as in r²SCAN. These are outer bounds, which ignore antisites, the host's other compounds and any that the guest would form. A relaxation volume is by how much the defect would swell a free crystal, and directions are on the conventional cell's three axes.", "known_errors": "Against measurements, the main method's activation energies with equilibrium vacancies, taken at a pure element's chemical potential or midway between the two and not at these records' narrower limits, were 51% off on average (2.25 eV, and at worst 101% too high, for Mo in MoSi₂) for 10 cases in TiC, ZrC, NbC, NiAl, MoSi₂, TiSi₂, CoSi₂ and TiN, and 9 were too high. That misses our mark for the values. The other functionals erred alike. The cell's size and the search's limits explain a part. The rest, which wasn't tested, is probably that real samples are off stoichiometry, and diffuse by clusters of defects or along boundaries. So diffusion in a real film may be many decades faster. The barrier wasn't checked apart from the other terms. In tests, a final mesh 1.6 times as dense moved 9 barriers by 0.01 eV on average (0.4% of their size, and 0.03 eV at most), and 21 vacancies' formation energies by 0.03 eV on average (1.4% of their size, and 0.13 eV at most). Cells of twice the size moved 14 barriers by 0.09 eV on average (3.0% of their size, and 0.39 eV at most), and 12 vacancies' formation energies by 0.07 eV on average (2.3% of their size, and 0.29 eV at most). VASP in our DFT code's place moved 7 barriers by 0.01 eV on average (0.3% of their size, and 0.02 eV at most), and 4 vacancies' formation energies by 0.01 eV on average (0.3% of their size, and 0.02 eV at most). The search can miss a lower path or form. Of 53 routes that a test searched again, twice as hard and with other potentials, 4 ended with a saddle or a resting form over 0.1 eV lower, and 2 with one that much higher, by up to 23% of the barrier. Binding energies are less sure in proportion. The denser mesh moved 7 of them by 0.03 eV on average (9% of their size, and 0.06 eV at most), and the larger cells moved 10 by 0.04 eV (10%, and 0.14 eV at most).", "doubts": ["Some of these results are doubtful; see the notes after them."], "host": {"name": "RhAl", "structure": "CsCl type", "space_group": "Pm-3m (221)", "r²SCAN lattice constants, Å": [2.979, 2.979, 2.979], "r²SCAN bulk modulus, GPa": 213, "supercell": "108 sites, at least 12.64 Å from their images", "formation energy, eV per atom": {"r²SCAN": -1.16, "PBEsol": -1.09, "RPBE": -1.06, "optB86b-vdW": -1.07}, "r²SCAN mean Bader charges, e": {"Rh": -2.14, "Al": 2.14}, "r²SCAN chemical potentials, in eV from the pure elements'": {"Rh-rich (where Al vacancies cost nothing)": {"Rh": -0.2, "Al": -2.13}, "Al-rich (where Rh vacancies cost nothing)": {"Rh": -1.99, "Al": -0.34}}}, "values": {"migration barrier, eV": {"r²SCAN": 2.39, "PBEsol": 2.26, "RPBE": 2.1, "optB86b-vdW": 2.15}, "vacancy's formation energy, eV": {"against pure Al": {"r²SCAN": 2.13, "PBEsol": 2.22, "RPBE": 1.89, "optB86b-vdW": 2.02}, "Rh-rich (where Al vacancies cost nothing)": {"r²SCAN": 0.0, "PBEsol": 0.05, "RPBE": 0.0, "optB86b-vdW": 0.0}, "Al-rich (where Rh vacancies cost nothing)": {"r²SCAN": 1.78, "PBEsol": 1.98, "RPBE": 1.59, "optB86b-vdW": 1.73}}, "activation energy with equilibrium vacancies, eV": {"Rh-rich (where Al vacancies cost nothing)": {"r²SCAN": 2.39, "PBEsol": 2.26, "RPBE": 2.1, "optB86b-vdW": 2.15}, "Al-rich (where Rh vacancies cost nothing)": {"PBEsol": 3.99, "RPBE": 3.44, "optB86b-vdW": 3.61}}, "r²SCAN binding energy of a pair 5.16 Å apart, partly with the quicker settings, eV": -0.12, "the path's highest hop that moves the guest": {"in which": "the guest moves 2.17 Å", "its top over the lowest pair, eV": {"r²SCAN": 2.03, "PBEsol": 1.84, "RPBE": 1.78, "optB86b-vdW": 1.78}}, "directions": "That barrier is for travel in all three dimensions."}, "rates": {"about": "Each is log₁₀ of a rate in s⁻¹, as ν exp(−E/kT) with that functional's energy. ν is 6.5 THz, the frequency in a sine-shaped well of the limiting hop's r²SCAN height, length and mass. That leaves out the entropy and the number of equivalent hops, which can add two or more decades, and an error of 0.1 eV is 0.75 decades at 400 °C.", "one pair's passages over the highest saddle": {"100 °C": {"r²SCAN": -19.5, "PBEsol": -17.8, "RPBE": -15.5, "optB86b-vdW": -16.2}, "400 °C": {"r²SCAN": -5.1, "PBEsol": -4.1, "RPBE": -2.9, "optB86b-vdW": -3.3}, "800 °C": {"r²SCAN": 1.6, "PBEsol": 2.2, "RPBE": 3.0, "optB86b-vdW": 2.7}}}, "the lowest form, in r²SCAN": {"form": "The guest is on a site of Rh, 0.05 Å from its centre. Empty or shared site: Al (2.6 Å from the guest). An atom of Rh (2.6 Å from the guest) stands on a site of Al.", "guest's nearest atoms' distances, Å": {"Al": [2.52, 2.53, 2.55, 2.55, 2.55, 2.55], "Rh": [2.63, 2.96, 2.97, 2.97, 3.04, 3.05, 3.07]}, "guest's Bader charge, e": -2.35, "guest's Bader volume, Å³": 24.4, "guest's moment, μB": 0.0, "relaxation volume, Å³": -3.1, "atoms around the guest (x y z from it, Å)": "Al -1.48 -1.40 -1.48; Al 1.50 -1.38 1.50; Al -1.42 1.54 1.45; Al 1.46 1.54 -1.42; Al -1.47 -1.45 1.50; Al 1.50 -1.44 -1.48; Rh 1.51 1.54 1.50; Rh 0.02 -2.96 0.01; Rh -2.97 0.04 0.02; Rh 0.03 0.04 -2.97; Rh -0.03 0.01 3.04; Rh 3.05 0.01 -0.03; Rh -0.02 3.07 -0.02"}, "the highest saddle, in r²SCAN": {"on a hop in which": "an atom of Al moves 2.87 Å", "that atom's nearest atoms' distances, Å": {"Rh": [2.3, 2.3, 2.37, 2.37], "Al": [2.93]}, "guest's nearest atoms' distances, Å": {"Rh": [2.62, 2.62, 2.63, 2.63, 2.67, 2.67, 2.77, 2.77], "Al": [2.69, 2.99, 3.01, 3.03, 3.03, 3.05]}, "guest's Bader charge, e": -0.68, "guest's Bader volume, Å³": 17.7, "guest's moment, μB": 0.0, "relaxation volume, Å³": 4.0, "atoms around the guest (x y z from it, Å)": "Rh -1.85 -1.26 1.36; Rh 1.85 -1.26 1.36; Rh 1.55 -1.38 -1.62; Rh -1.55 -1.38 -1.62; Rh 1.57 1.67 1.38; Rh -1.57 1.67 1.38; Al 0.00 0.04 2.69; Rh -1.51 1.65 -1.63; Rh 1.51 1.65 -1.63; Al 0.00 -2.62 1.44; Al 0.00 0.11 -3.01; Al 3.02 0.19 -0.19; Al -3.02 0.19 -0.19; Al 0.00 3.05 -0.12"}, "path": {"about": "Energies here are r²SCAN's with the quicker settings, over form A, which is the lowest with the final ones. These hops can be repeated without end, and each round advances the guest by 3.44 Å along [1 -1 -1] on average.", "forms": {"A": {"energy, eV": 0.0, "form": "The guest is on a site of Rh, 0.05 Å from its centre. Empty or shared site: Al (2.6 Å from the guest). An atom of Rh (2.6 Å from the guest) stands on a site of Al."}, "B": {"energy, eV": 0.19, "form": "The guest is on a site of Rh, 0.04 Å from its centre. Empty or shared site: Al (2.6 Å from the guest). An atom of Rh (2.6 Å from the guest) stands on a site of Al."}, "C": {"energy, eV": 1.5, "form": "The guest is on a site of Al, 0.41 Å from its centre. Empty or shared site: Rh (2.2 Å from the guest). An atom of Rh (3.5 Å from the guest) stands on a site of Al."}, "D": {"energy, eV": 0.42, "form": "The guest is on a site of Al, 0.03 Å from its centre. Empty site: Al (4.2 Å from the guest)."}, "E": {"energy, eV": 0.56, "form": "The guest is on a site of Al, 0.03 Å from its centre. Empty site: Al (2.9 Å from the guest)."}}, "hops": [{"from": "A", "to": "B", "in which": "an atom of Al moves 2.88 Å"}, {"from": "B", "to": "A", "in which": "an atom of Al moves 2.88 Å"}, {"from": "A", "to": "C", "in which": "the guest moves 2.17 Å", "top, eV": 1.99}, {"from": "C", "to": "D", "in which": "an atom of Rh moves 2.2 Å", "top, eV": 1.95}, {"from": "D", "to": "E", "in which": "an atom of Al moves 2.87 Å", "top, eV": 2.35}, {"from": "E", "to": "D", "in which": "an atom of Al moves 2.87 Å", "top, eV": 2.35}, {"from": "D", "to": "C", "in which": "an atom of Rh moves 2.2 Å", "top, eV": 1.95}, {"from": "C", "to": "A", "in which": "the guest moves 2.17 Å", "top, eV": 1.99}]}, "notes_on_the_results": {"doubts": ["A host atom's hop limits the path, and atoms can take wrong sites well under its top. Cycles with two host atoms on wrong sites weren't tried, so the barrier is an upper bound.", "The host's atoms are arranged otherwise in the lowest pair than round the lone vacancy. The other methods take r²SCAN's choice for each, which may itself make their binding energies differ."]}, "run_times": ["r²SCAN relaxation of the perfect supercell, in our DFT code (108 atoms): 87 s on 16 vCPUs (AMD EPYC).", "r²SCAN single points at the full cutoff, on the fine mesh with a search for lower electronic states, and on the coarse mesh, in our DFT code, 8 runs (107 to 108 atoms): 49 to 60 s each on one H100.", "single points in PBEsol, RPBE, optB86b-vdW, in our DFT code, 4 runs (107 to 108 atoms): 10 to 29 s each on one H100.", "relaxations of a reference crystal or molecule in each functional, in our DFT code, 8 runs (1 to 2 atoms): 6 to 71 s each on 8 vCPUs (AMD EPYC, AMD EPYC 9755, Intel Xeon).", "a search for forms and paths with the learned potential PET-OMat-S 1.0, which only proposes structures (107 atoms): 537 s on 8 vCPUs (AMD EPYC).", "a stretch of the search for the lowest path, which is many r²SCAN relaxations and elastic bands, in our DFT code (107 atoms): 104 s on one H100.", "a search for single sites' forms with the learned potential PET-OMat-S 1.0, which only proposes structures, 2 runs (107 to 108 atoms): 39 to 154 s each on 4 vCPUs (AMD EPYC, Intel Xeon).", "r²SCAN relaxations of one site, in our DFT code, 2 runs (107 to 108 atoms): 57 to 152 s each on 8 vCPUs (AMD EPYC, AMD EPYC 9755)."]}